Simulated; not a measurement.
{"formula": "RbErO2", "space_group": "R-3m", "property": "Bader charges", "method": {"name": "r²SCAN, with Bader's analysis of the density", "program": "our DFT code", "known_error": "In our tests on ten compounds of lanthanides with 4f in the core, our DFT code's charge on the lanthanide was 0.03 to 0.08 e higher than VASP's, and no other element's differed by more."}, "notes": ["A Bader charge is not an oxidation state: in a salt it's usually smaller, and in an alloy it also counts how the atoms share the space.", "Our own script averages the atoms' charges, and gives any maximum of the density on a bond between two like atoms of a non-metal or metalloid to those atoms.", "The remaining notes are on the crystal's structure and ground state.", "Er is calculated as trivalent, with its 4f electrons held in the core, so their moment and levels are left out. Its PAW file is pslibrary's, regenerated with an added f projector that was set by agreement with VASP.", "The gap in r²SCAN is usually too narrow, but the 4f levels that are left out, above all Pr's and Tb's, can really lie inside a wide gap, and make the real one narrower still."], "values": {"mean_charges_e": {"Rb": 0.81, "Er": 2.13, "O": -1.47}, "mean_basin_volumes_Å3": {"Rb": 22.4, "Er": 13.1, "O": 15.4}}, "structure": {"cell": {"a": 3.435, "c": 19.481}, "sites": [["Rb", "3a", 0, 0, 0], ["Er", "3b", 0, 0, 0.5], ["O", "6c", 0, 0, 0.2247]], "relaxed_in": "r²SCAN", "starting_structure": "a measured one from the Crystallography Open Database"}, "ground_state": {"method": "r²SCAN", "program": "our DFT code", "energy_above_hull_meV_per_atom": 0, "magnetic_order_without_4f_moments": "none"}, "run_times": {"this_property": ["Our DFT code, r²SCAN single point with Bader charges (4 atoms, 578 k-points): 5 s on 4 vCPUs (AMD EPYC)."]}}